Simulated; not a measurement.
{"formula": "BaZn2Sn2", "space_group": "P4/nmm", "property": "electric field gradients and quadrupole couplings", "method": {"name": "r²SCAN", "program": "dft", "known_error": "In our tests on 74 crystals, 83 quadrupole couplings of various elements lay typically 10% from the measured ones, and within 25% four times in five, though small ones can be far off."}, "notes": ["The gradients are for atoms at rest. Vzz is the tensor's principal value of largest size. A coupling is the size of eQVzz/h, for the isotope's tabulated quadrupole moment Q (Stone, IAEA, INDC(NDS)-0833, 2021). A site's number counts its element's sites in the structure's order.", "Spin–orbit coupling is left out, which can move the gradients at and beside Sn. In our tests it moved some heavy elements' by next to nothing, and Bi's in Bi₂Se₃ by over half."], "caution": "Some of these results are doubtful; see the notes after them.", "values": {"sites": {"Ba": {"Vzz_1e21_V_per_m2": 3.59, "asymmetry": 0.0, "isotope": "137Ba", "quadrupole_coupling_size_MHz": 20.5, "highest_NQR_line_MHz": 10.2}, "Zn1": {"Vzz_1e21_V_per_m2": -2.47, "asymmetry": 0.0, "Vzz_axis": "along c", "isotope": "67Zn", "quadrupole_coupling_size_MHz": 7.27, "highest_NQR_line_MHz": 2.18}, "Zn2": {"Vzz_1e21_V_per_m2": -2.33, "asymmetry": 0.0, "Vzz_axis": "along c (towards a neighbouring Sn)", "isotope": "67Zn", "quadrupole_coupling_size_MHz": 6.86, "highest_NQR_line_MHz": 2.06}, "Sn1": {"Vzz_1e21_V_per_m2": -20.2, "asymmetry": 0.0}, "Sn2": {"Vzz_1e21_V_per_m2": null}}}, "structure": {"origin_choice": 2, "cell": {"a": 4.764, "c": 11.274}, "sites": [["Ba", "2c", 0.25, 0.25, 0.2421], ["Zn", "2a", 0.75, 0.25, 0], ["Zn", "2c", 0.25, 0.25, 0.6346], ["Sn", "2b", 0.75, 0.25, 0.5], ["Sn", "2c", 0.25, 0.25, 0.8722]], "relaxed_in": "r²SCAN", "starting_structure": "a measured one from the Crystallography Open Database"}, "ground_state": {"method": "r²SCAN", "program": "dft", "energy_above_hull_meV_per_atom": 0, "magnetic_order": "none"}, "notes_on_the_results": {"notes": ["In 10²¹ V/m², Vzz comes out as +0.32 (asymmetry 0.00) at Sn2. That isn't given as a value, since it changes much with the k-points.", "At Ba and Sn1, a coarser mesh of k-points may change the gradient by up to a quarter, or by 0.04 × 10²¹ V/m² where it is small."]}, "run_times": {"this_property": ["r²SCAN single point with electric field gradients, 2 runs (10 atoms): 7 s (726 k-points) and 13 s (1,440 k-points) on 16 vCPUs (AMD EPYC)."]}}